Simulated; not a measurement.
{"material": "amorphous B₆₁H₂₃N₁₆ at 2.078 g/cm³", "nominal_atomic_percent": {"B": 61.0, "H": 23.0, "N": 16.0}, "how_its_cells_were_made": "Learned potentials (NEPs) cooled 6 melts of about 119 atoms (starting temperature 3000 to 3200 K) at 6.5 to 7.1 K/ps, at the stated density. Of several coolings of each, the amorphous one of lowest energy was annealed by the learned potential PET-MAD. The amorphous ones were 4 from NEP89. VASP, in r²SCAN+rVV10 without spin, then relaxed each glass's atoms at 0 K. Springs hindered gas molecules from forming while it was hot. The density is an input. So fast a quench leaves far more dangling bonds than a real film has, and the composition may really crystallise or unmix.", "cell": "Number 3 of 3. One cell's values scatter about the glass's.", "atoms_in_the_cell": {"B": 73, "H": 28, "N": 19}, "structure": {"method": "A learned potential's quench, last relaxed in r²SCAN+rVV10 by our DFT code.", "cubic_cell_side_angstrom": 9.531, "positions_angstrom": {"B": [[3.54, 5.38, 3.38], [0.29, 0.1, 9.47], [6.37, 4.54, 7.33], [7.95, 8.39, 5.0], [2.6, 0.93, 2.88], [4.62, 1.34, 5.21], [6.77, 5.8, 6.18], [1.21, 5.38, 7.75], [8.05, 4.44, 6.52], [9.2, 9.52, 6.55], [8.32, 2.35, 8.6], [4.78, 9.19, 3.37], [0.33, 8.88, 7.96], [0.06, 9.05, 4.99], [7.59, 1.68, 0.54], [6.91, 9.1, 8.13], [0.34, 1.07, 4.03], [5.18, 3.05, 0.34], [8.39, 0.1, 3.84], [9.03, 5.4, 7.68], [4.25, 2.99, 8.5], [5.2, 5.04, 1.57], [5.95, 5.75, 4.66], [0.53, 5.29, 6.19], [4.68, 6.6, 3.89], [7.49, 0.07, 6.51], [4.8, 3.15, 5.2], [1.66, 3.79, 8.37], [3.31, 3.92, 5.7], [8.36, 1.56, 7.06], [8.14, 1.82, 4.19], [2.88, 3.39, 9.34], [1.9, 3.96, 6.79], [7.19, 1.73, 5.75], [9.3, 1.68, 0.35], [3.69, 3.08, 2.25], [1.38, 4.08, 5.06], [0.06, 6.68, 1.05], [6.7, 4.86, 8.99], [6.83, 1.34, 8.5], [6.37, 6.19, 7.88], [6.41, 6.8, 3.38], [8.38, 8.51, 9.25], [1.9, 4.76, 1.52], [0.33, 4.62, 8.99], [0.52, 8.88, 2.37], [3.58, 1.44, 8.14], [0.35, 2.64, 4.82], [6.84, 0.22, 4.81], [6.85, 0.08, 0.23], [8.43, 0.29, 1.0], [5.33, 1.92, 7.91], [1.87, 2.51, 5.77], [9.12, 4.35, 5.07], [4.44, 0.57, 1.21], [3.44, 4.31, 7.7], [2.88, 1.14, 6.3], [1.92, 7.0, 2.7], [0.34, 1.26, 8.07], [4.97, 6.79, 5.69], [8.47, 2.81, 5.74], [5.31, 7.87, 1.59], [7.57, 6.64, 4.72], [8.27, 8.32, 7.39], [5.07, 3.54, 7.02], [7.81, 6.13, 8.9], [5.55, 4.11, 3.98], [5.67, 2.14, 6.26], [3.31, 2.34, 4.73], [4.53, 0.79, 6.83], [7.9, 6.72, 7.24], [1.69, 2.19, 7.52], [8.12, 4.03, 8.26]], "H": [[6.58, 3.7, 3.49], [5.39, 6.83, 8.08], [2.32, 0.11, 6.11], [1.28, 8.18, 7.89], [5.36, 7.9, 5.86], [7.75, 2.42, 3.26], [3.72, 5.43, 7.95], [9.35, 4.58, 1.47], [2.57, 5.8, 5.14], [0.72, 6.35, 5.68], [0.46, 2.34, 1.06], [2.37, 7.63, 3.59], [5.54, 2.1, 2.15], [4.96, 6.47, 9.53], [6.87, 6.31, 2.36], [5.92, 8.48, 8.13], [1.24, 9.25, 0.52], [3.8, 6.55, 1.18], [4.04, 6.44, 6.35], [2.5, 0.53, 0.2], [7.97, 5.0, 3.37], [9.36, 5.88, 3.6], [4.73, 9.17, 6.89], [1.88, 6.33, 7.94], [7.21, 2.45, 1.34], [8.07, 8.25, 2.29], [0.95, 8.31, 4.76], [3.55, 9.06, 9.06]], "N": [[2.71, 4.9, 4.69], [8.57, 5.45, 4.08], [5.64, 9.14, 0.99], [2.96, 2.29, 3.3], [3.69, 0.04, 2.42], [3.46, 0.49, 9.39], [2.41, 5.72, 2.42], [5.41, 0.41, 4.35], [5.87, 4.31, 0.58], [1.23, 0.49, 2.95], [4.5, 4.35, 2.74], [5.28, 7.81, 3.05], [0.84, 7.52, 1.95], [8.49, 7.09, 0.29], [4.82, 6.52, 1.02], [4.8, 2.13, 1.44], [2.69, 3.61, 1.2], [0.48, 5.15, 0.92], [8.57, 9.14, 2.38]]}}, "density": {"method": "It's an input.", "g_per_cm3": 2.08}, "pressure": {"method": "The static pressure at that density, in r²SCAN+rVV10 by our DFT code.", "known_error": "It was within 1.5 GPa of VASP's in 19 films. It depends on the quench, and isn't a prediction of a deposited film's stress.", "gpa": 1.8}, "thermal_conductivity": {"method": "Calculated by the harmonic theory of Allen and Feldman, in r²SCAN+rVV10 without spin, by our plane-wave PAW DFT code. That relaxed the cell's atoms again at its volume, to 0.003 eV/Å, and found its force constants by perturbation theory, at 500 eV and the k-point (¼, ¼, ¼). They were interpolated to 4×4×4 wavevectors. The long-ranged forces of the Born charges are left out in this cell, where the filled and empty levels at that k-point, which may be a defect's, lie within 0.5 eV, and the levels there are smeared by 0.05 eV. A mode's diffusivity sums its couplings to the others by the heat flux, and we gave that sum's delta function a Gaussian's standard deviation of 2.1 meV, which is four spacings of the lower half of the modes. The modes have Bose–Einstein statistics, and the structure is frozen at every temperature. Anharmonicity, the long free paths of sound waves, any electrons' heat and a film's interfaces are left out.", "known_error": "It failed its check, and can read far too low. For 17 films of silicon nitride, silicon and carbon at room temperature, it gave a median 0.7 of the measured value, and 0.4 to 1.0 for eight in ten. It told them apart no better than one constant does. Hydrogenated silicon came out at a third of the measured value, and a bulk diamond-like carbon at under a tenth. Three carbon films read 0.8 to 1.5 at room temperature, and 0.4 to 0.9 at 100 K.", "cautions": ["Some of these results are doubtful; see the notes after them."], "at_300_k_w_per_m_k": 1.3, "along_x_y_and_z_at_300_k_w_per_m_k": [1.22, 1.34, 1.35], "by_temperature_w_per_m_k": {"100 K": 0.415, "150 K": 0.695, "200 K": 0.941, "250 K": 1.14, "300 K": 1.3, "400 K": 1.52, "500 K": 1.66, "600 K": 1.75}, "notes_on_the_results": {"cautions": ["In this cell, halving or doubling the Gaussian changes the value at 100 K by 28%."]}}, "notes_on_the_results": {"remarks": ["2 of the 6 melts ended with crystallites or stacked layers, and are left out.", "One melt gave no relaxation. The relaxation stalled."]}, "run_times": ["r²SCAN+rVV10 relaxation, perturbation theory and Allen–Feldman sums in our DFT code (120 atoms): 365 s on 16 vCPUs (AMD EPYC)."]}